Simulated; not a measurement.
{"material": "amorphous Sn₆₈Ga₃₂ oxide", "family": "amorphous oxide semiconductors", "design": {"base": "Sn", "second": "Ga", "second_percent": 32, "third": null, "third_percent": 0, "fourth": null, "fourth_percent": 0}, "nominal_atomic_percent": {"Ga": 11.27, "O": 64.79, "Sn": 23.94}, "method": "One cell of this glass, which learned potentials quenched from the melt and DFT then relaxed. One cell's values scatter about the glass's. Springs kept the hot anions from pairing. So fast a quench leaves more disorder than a real glass has, and the composition may really crystallise or unmix. VASP then calculated the cells in r²SCAN+rVV10 at one k-point, without spin. A cell counts as relaxed if no force is over 0.15 eV/Å. A learned potential proposes how the ions follow a strain or a field, and directions in which it slides are pinned. That can leave one cell's modulus a fifth too high. The moduli are Voigt's averages, an upper bound. Neighbours are counted within 1.32 times the cation's usual distance to its three nearest anions, and their means are over the cations. The mean bond length averages each kind of bond's median. The formation energy is from the elements' crystals and molecules, whose runs had their own cutoff and k-meshes, with no correction. The electrons' responses are plain r²SCAN's. ε∞ is from our DFT code, by perturbation theory on a 3×3×3 mesh, with the cells as VASP had relaxed them. The ions' part of κ is VASP's, with Born charges from a finite field at one k-point. The spectrum is VASP's, of independent electrons on a 3×3×3 mesh, with the empty bands raised by HSE06's shift. Tauc's line is fitted where α is 30,000 to 200,000 per cm, and no gap is given where it ends well below the cells' lowest transitions. The index is at 633 nm, from our DFT code's ε∞, with that spectrum's dispersion.", "check_against_measurements": {"summary": "Against measurements on dense films and bulk glasses of oxides and oxynitrides, this method's mean error, and its root-mean-square error in a change, were: density 1% low and 5% (45 cases); Young's modulus 18% low and 21% (29 cases); index 1% high and 3% (34 cases); dielectric constant κ 3% low and 37% (76 cases); Tauc gap 13% low and 23% (31 cases, and 1 with no value). Over amorphous materials of all sorts, they were 1% high and 2% for 50 bond lengths, and 1% high and 13% for 53 coordination numbers. No formation energy or thermal conductivity was compared. Those cases had ε∞ from VASP's finite field at one k-point, so the index and κ with our DFT code's ε∞ haven't been compared with measurements.", "properties": {"density": {"bar": "met", "least_change_taken_as_resolved": "12%"}, "Young's modulus": {"bar": "missed, with an error in a change of 21% (23% among films), against a bar of 11% and 64% for predicting no change", "least_change_taken_as_resolved": "26%"}, "refractive index": {"bar": "missed, with an error in a change of 4.1% among films, against a bar of 3.5% and 19% for predicting no change", "least_change_taken_as_resolved": "7%"}, "dielectric constant κ": {"bar": "missed, with an error in a change of 37% (45% among films), against a bar of 15% and 90% for predicting no change", "least_change_taken_as_resolved": "57%"}, "mean bond length": {"bar": "missed, with an error in a change of 2.7% among films, against a bar of 2% and 22% for predicting no change", "least_change_taken_as_resolved": "4%"}, "mean coordination number": {"bar": "missed, with an error in a change of 13% (15% among films), against a bar of 10% and 69% for predicting no change", "least_change_taken_as_resolved": "17%"}}}, "atoms_in_the_cell": {"Ga": 10, "O": 63, "Sn": 24}, "density_g_per_cm3": 6.175, "youngs_modulus_gpa": 109.76, "mean_coordination": 5.559, "mean_bond_length_angstrom": 2.021, "formation_energy_ev_per_atom": -1.792, "static_dielectric_constant": 14.378, "refractive_index": 2.066, "bulk_modulus_gpa": 102.926, "shear_modulus_gpa": 41.504, "electronic_dielectric_constant": 4.084, "hse06_gap_between_levels_at_gamma_ev": 2.535, "failures": [], "structure_from_the_learned_potential": {"cubic_cell_side_angstrom": 10.734, "positions_angstrom": {"Ga": [[6.66, 0.868, 10.436], [7.055, 7.183, 5.073], [8.705, 3.922, 0.903], [5.024, 2.123, 6.14], [0.668, 9.88, 1.904], [7.194, 9.003, 8.611], [3.436, 10.245, 3.853], [6.883, 2.318, 3.524], [3.99, 3.871, 3.673], [4.57, 3.047, 8.931]], "O": [[8.481, 2.414, 10.629], [1.962, 4.989, 0.213], [4.482, 1.465, 7.858], [8.365, 8.287, 2.327], [0.797, 2.511, 6.729], [10.376, 2.191, 4.383], [0.29, 4.16, 8.8], [10.535, 3.846, 1.717], [2.032, 0.304, 8.575], [9.634, 6.243, 7.441], [7.598, 8.837, 6.807], [3.332, 7.511, 1.394], [8.794, 7.701, 4.965], [3.483, 2.664, 0.539], [7.401, 4.98, 8.56], [1.513, 5.536, 6.927], [7.604, 0.514, 3.731], [9.508, 10.574, 6.032], [5.123, 10.448, 10.334], [0.732, 4.387, 4.878], [3.017, 9.082, 9.857], [3.571, 2.978, 5.296], [6.88, 1.036, 6.536], [8.784, 2.992, 7.3], [6.366, 3.116, 5.106], [0.44, 7.416, 5.217], [5.839, 7.968, 1.618], [7.674, 0.02, 0.969], [2.471, 10.178, 2.002], [0.751, 8.868, 7.368], [5.3, 2.743, 2.712], [7.583, 0.07, 8.99], [9.109, 8.394, 8.83], [5.273, 9.345, 7.67], [10.628, 9.488, 3.637], [4.23, 5.081, 2.192], [5.853, 2.454, 10.21], [6.699, 7.375, 9.356], [6.318, 8.803, 4.396], [1.137, 7.109, 9.791], [2.286, 3.149, 3.098], [6.382, 6.27, 3.57], [1.225, 6.219, 3.038], [6.927, 4.743, 1.086], [4.953, 10.32, 2.459], [6.436, 6.106, 6.421], [3.676, 6.509, 8.178], [3.752, 5.643, 4.575], [8.29, 3.145, 2.723], [1.958, 0.415, 4.5], [4.685, 0.396, 5.165], [2.764, 3.43, 8.65], [8.936, 4.645, 5.415], [0.811, 1.98, 10.674], [0.155, 10.009, 0.022], [10.288, 0.693, 2.077], [0.201, 8.051, 1.587], [5.429, 3.786, 7.394], [10.149, 0.97, 8.789], [9.121, 5.84, 2.936], [8.992, 5.879, 0.309], [3.507, 8.364, 4.134], [4.754, 4.764, 9.887]], "Sn": [[8.664, 1.014, 7.458], [2.12, 5.401, 8.858], [4.473, 6.949, 3.072], [9.65, 0.396, 4.063], [9.737, 0.931, 0.143], [1.527, 6.7, 1.076], [1.16, 2.168, 8.678], [1.68, 2.299, 4.909], [8.656, 6.435, 9.18], [10.482, 4.387, 6.841], [6.143, 10.027, 5.951], [9.757, 8.241, 6.671], [1.907, 6.145, 5.036], [3.982, 9.375, 0.925], [1.047, 9.135, 9.238], [5.528, 5.916, 8.398], [10.162, 7.515, 3.429], [3.953, 10.462, 8.648], [5.126, 3.78, 0.905], [7.288, 4.196, 6.584], [1.711, 3.226, 1.193], [7.491, 6.529, 1.82], [6.868, 9.652, 2.508], [9.837, 4.059, 3.642]]}}, "structure_relaxed_by_dft": {"cubic_cell_side_angstrom": 10.699, "positions_angstrom": {"Ga": [[6.627, 0.872, 10.399], [7.04, 7.141, 5.051], [8.689, 3.913, 0.887], [5.016, 2.104, 6.138], [0.659, 9.844, 1.891], [7.193, 8.973, 8.609], [3.389, 10.19, 3.863], [6.871, 2.31, 3.514], [3.989, 3.845, 3.675], [4.541, 3.034, 8.912]], "O": [[8.453, 2.41, 10.569], [1.974, 4.962, 0.202], [4.475, 1.434, 7.854], [8.342, 8.267, 2.304], [0.783, 2.515, 6.711], [10.33, 2.198, 4.382], [0.266, 4.175, 8.777], [10.518, 3.857, 1.706], [2.004, 0.305, 8.54], [9.609, 6.257, 7.391], [7.576, 8.791, 6.798], [3.31, 7.487, 1.385], [8.766, 7.7, 4.93], [3.476, 2.637, 0.516], [7.406, 4.98, 8.542], [1.531, 5.544, 6.901], [7.587, 0.5, 3.725], [9.486, 10.519, 6.014], [5.088, 10.408, 10.289], [0.747, 4.393, 4.86], [2.965, 9.037, 9.837], [3.554, 2.956, 5.303], [6.854, 1.015, 6.494], [8.752, 2.982, 7.267], [6.347, 3.117, 5.091], [0.441, 7.394, 5.19], [5.816, 7.932, 1.592], [7.651, 0.015, 0.962], [2.459, 10.154, 2.0], [0.794, 8.833, 7.307], [5.285, 2.728, 2.694], [7.553, 0.078, 8.955], [9.139, 8.395, 8.817], [5.231, 9.273, 7.645], [10.604, 9.452, 3.628], [4.182, 5.064, 2.172], [5.844, 2.468, 10.181], [6.716, 7.353, 9.374], [6.27, 8.752, 4.375], [1.096, 7.069, 9.746], [2.282, 3.106, 3.091], [6.369, 6.227, 3.542], [1.243, 6.188, 3.023], [6.907, 4.734, 1.059], [4.927, 10.276, 2.462], [6.403, 6.1, 6.418], [3.679, 6.533, 8.167], [3.769, 5.611, 4.577], [8.275, 3.141, 2.707], [1.908, 0.401, 4.52], [4.641, 0.367, 5.158], [2.744, 3.428, 8.605], [8.9, 4.652, 5.394], [0.795, 1.97, 10.64], [0.131, 9.966, 0.023], [10.255, 0.714, 2.077], [0.186, 8.008, 1.565], [5.416, 3.77, 7.383], [10.11, 0.948, 8.757], [9.088, 5.83, 2.928], [9.003, 5.862, 0.314], [3.446, 8.29, 4.134], [4.727, 4.775, 9.862]], "Sn": [[8.636, 1.012, 7.425], [2.127, 5.402, 8.825], [4.462, 6.915, 3.057], [9.635, 0.397, 4.051], [9.69, 0.92, 0.144], [1.516, 6.661, 1.067], [1.143, 2.167, 8.652], [1.67, 2.295, 4.904], [8.683, 6.423, 9.153], [10.458, 4.403, 6.809], [6.105, 9.964, 5.94], [9.745, 8.239, 6.624], [1.935, 6.163, 5.014], [3.959, 9.347, 0.92], [0.99, 9.09, 9.193], [5.526, 5.917, 8.39], [10.132, 7.495, 3.408], [3.907, 10.394, 8.607], [5.104, 3.777, 0.903], [7.265, 4.196, 6.575], [1.711, 3.205, 1.186], [7.471, 6.512, 1.793], [6.844, 9.616, 2.501], [9.818, 4.063, 3.629]]}}, "run_times": ["r²SCAN response to a field in our DFT code, 4 runs (97 to 102 atoms): 28 to 31 s each on one H100."]}